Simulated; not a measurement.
{"formula": "La6Mg2FeCo", "space_group": "R3m", "property": "magnetic ground state among collinear orders", "method": {"name": "r²SCAN", "program": "dft", "known_error": "On metals of V to Ni other than oxides and halides in our tests, it told rightly whether a magnet has a net moment or is an antiferromagnet in 82 of 96, made strong magnets' net moments 14% too large on average, and gave moments to 13 of 22 that have no magnetic order. Its competing phases and elements may have used any of our builds. Put on one zero, their energies agreed within 0.13 meV per atom in nine of ten, but about one magnetic run in fifty ended in another state."}, "notes": ["r²SCAN puts the magnetic metals Cr, Fe and Co too low in energy beside many of their compounds, so one that has been made can seem unstable, most of all where that element is among its competing phases."], "structure": {"cell": {"a": 7.586, "c": 18.609}, "sites": [["La", "9b", 0.1633, 0.8367, 0], ["La", "9b", 0.1675, 0.8325, 0.499], ["Mg", "3a", 0, 0, 0.1669], ["Mg", "3a", 0, 0, 0.6672], ["Fe", "3a", 0, 0, 0.9349], ["Co", "3a", 0, 0, 0.4133]], "relaxed_in": "r²SCAN", "starting_structure": "a calculated one from the Alexandria database"}, "values": {"magnetic_order": "none", "kind_of_order_is_decided_in_this_method": true, "net_moment_μB_per_formula_unit": 0.0}, "ground_state": {"method": "r²SCAN", "program": "dft", "energy_above_hull_meV_per_atom": 132}, "notes_on_the_results": {"notes": ["The crystal's relaxation began in space group Cm with 10 atoms in the primitive cell, and ended within 0.03 Å of the higher symmetry of space group R3m.", "No lower state came from starting with parallel or opposed spins."]}}